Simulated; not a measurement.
{"formula": "Fe2CrSi", "space_group": "Fm-3m", "property": "orbital make-up of the electronic states", "method": {"name": "r²SCAN, with Löwdin's projections of the states", "program": "our DFT code", "known_error": "In our tests on 61 crystals, our DFT code and VASP agreed within 0.05 eV on a centre and 1 point on a share nine times in ten, but another choice of orbitals often changes a share by 10 to 60% of itself, and typically moves a centre by 0.1 eV, or by 0.3 for an early metal's d and 0.7 for a metal's p."}, "notes": ["Our DFT code projects the states on free atoms' orbitals, made orthogonal by Löwdin's method, and our own script averages over energy, so counts and shares are approximate.", "A shell's centre is the mean energy of the middle 80% of its filled states, over all its element's atoms, and its marks are the means around their 10% and 90% points. Its count includes its share of the bonds, so a formally empty shell has one too.", "Energies are from the valence-band top, and states are counted down to −12 eV, or −17 for Cr 3d and Si 3p. A shell may have gaps between its marks, so its centre is a mean and needn't be a level. Weight in a distant band can pull a mark far out, and the centre too.", "The shares of the highest filled and the lowest empty state are means over any states that are degenerate with them. Those within 0.3 eV can differ, since a flatter band nearby can outweigh that state.", "The rest of the states lies in shells that aren't named, such as most elements' outer s, or in no orbital, as between the atoms. Most metals' empty p shells aren't projected on, so their neighbours' counts and shares take in part of that weight.", "The remaining notes are on the crystal's structure and ground state.", "r²SCAN puts the magnetic metals Cr, Fe and Co too low in energy beside many of their compounds, so one that has been made can seem unstable, most of all where that element is among its competing phases.", "In an intermetallic compound, boride, carbide or silicide of a transition metal, the gap in r²SCAN can be too wide as well as too narrow.", "r²SCAN can choose the wrong magnetic order, or give one to a crystal that really has none."], "caution": "The crystal's structure or ground state is in some doubt; see the notes after the results.", "values": {"filled_shells": {"Fe 3d": {"electrons_per_atom": 7.0, "centre_eV": -2.15, "lower_mark_eV": -4.4, "upper_mark_eV": -0.8}, "Cr 3d": {"electrons_per_atom": 5.1, "centre_eV": -2.32, "lower_mark_eV": -5.3, "upper_mark_eV": -0.3}, "Si 3p": {"electrons_per_atom": 3.1, "centre_eV": -4.73, "lower_mark_eV": -6.6, "upper_mark_eV": -2.1}}, "shares_within_0.3_eV_of_the_valence_band_top_percent": {"Cr 3d": 59, "Fe 3d": 33, "Si 3p": 2, "the rest": 5}, "shares_within_0.3_eV_of_the_conduction_band_bottom_percent": {"Fe 3d": 55, "Cr 3d": 36, "Si 3p": 4, "the rest": 5}, "shares_of_the_highest_filled_state_percent": {"Cr 3d": 54, "Fe 3d": 42, "Si 3p": 2, "the rest": 2}, "shares_of_the_lowest_empty_state_percent": {"Fe 3d": 61, "Cr 3d": 32, "Si 3p": 4, "the rest": 3}}, "structure": {"cell": {"a": 5.573}, "sites": [["Fe", "8c", 0.25, 0.25, 0.25], ["Cr", "4a", 0, 0, 0], ["Si", "4b", 0.5, 0.5, 0.5]], "relaxed_in": "r²SCAN", "starting_structure": "a calculated one from the Materials Cloud three-dimensional crystals database, as copied in the data set Massive Atomic Diversity"}, "ground_state": {"method": "r²SCAN", "program": "our DFT code", "energy_above_hull_meV_per_atom": 121, "magnetic_order": "antiferromagnetic"}, "notes_on_the_results": {"notes": ["The remaining notes are on the crystal's structure and ground state.", "In its magnetic order, a distortion shifts atoms by up to 0.02 Å, which is averaged out in the structure that is given.", "The search for the ground state also went on from the structure and moments of another calculation of this crystal, which had ended lower than its usual starts, and whose times aren't counted here. That calculation began from its own structure, in space group Fm-3m, which may have been a measured one."]}, "run_times": {"this_property": ["Our DFT code, r²SCAN single point with density of states (8 atoms, 9×9×9 k-mesh, 17×17×17 k-mesh for the density of states, spin-polarised): 6.2 min on 4 vCPUs (Intel Xeon)."]}}